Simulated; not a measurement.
{"reaction": "MgCl(OH) → MgCl + OH", "what": "Loss of OH from chloro(hydroxo)magnesium as a radical, in the gas", "ligands": {"OH": "hydroxo"}, "about": "Each species is calculated as one uncharged molecule in vacuum, in its lowest form found, whatever its form in a real solid, liquid or vapour. Molecules are chosen to fill series, and some have never been made.", "series": ["Loss of OH from MCl(OH) as a radical, in the gas", "Loss of X from MgClX as a radical, in the gas", "Loss of OH from Mg(OH)Z as a radical, in the gas"], "method": {"program": "The DFT code, in Gaussian basis sets, with all electrons and scalar relativity (X2C).", "structures": "Shapes, conformers and spins were searched with the learned potential OrbMol-v2. The lowest few of each spin were then relaxed in PBE0-D3(BJ), which also gave the harmonic vibrations. That used x2c-TZVPPall on C and H, and the energies' basis on other atoms.", "energies": "Single points on those structures, each with a search for lower electronic states, in x2c-TZVPPall (quadruple zeta from K on) with added diffuse functions, and with no counterpoise correction. Open shells are unrestricted, and so is a singlet where that lowers it. Each species has the spin that is lowest in ωB97M-V, which is the main method. ωB97M(2) is a double hybrid.", "CCSD(T)": "On restricted Hartree–Fock orbitals, in x2c-TZVPPall, plus MP2's change on going to x2c-QZVPPall with added diffuse functions. Hf to Hg instead have cc-pwCVTZ-PP and cc-pwCVQZ-PP, with core potentials. The valence is correlated, with any shells just under it, and the rest is frozen. It isn't extrapolated to a complete basis.", "thermal_terms": "An ideal gas at 1 bar, of rigid rotors with PBE0-D3(BJ)'s unscaled harmonic vibrations. The entropy of modes under about 100 cm⁻¹ is damped by Grimme's formula. Only one conformer counts, so entropies and free energies of floppy molecules are rough. All the methods share these terms, and the spin–orbit shift.", "charges_and_bond_orders": "Intrinsic charges and spin populations come from the DFT code's own form of intrinsic atomic orbitals, and bond orders are Wiberg–Mayer indices in similar orbitals.", "spin_orbit_coupling": "Only degenerate radicals' first-order lowering is counted, from their PBE0 orbitals, or for a free atom from the DFT code's built-in PBE atom."}, "check_against_measurements": "This reaction counts as unchecked, as the check had too few cases like it. On 36 measured main-group bond enthalpies (nearly all to H, halogens or alkyls, and none of them to Ga or In), ωB97M-V is off by a mean of 10 kJ/mol (3.1%), and passes the marks that were set beforehand.", "check_of_the_search": "Of 139 random reactions that were searched again, with 2.5 times the effort and other random starts, 0 of 263 species and 2 of 32 saddles came out over 4 kJ/mol lower. The largest fall in a barrier was 41 kJ/mol (13%). The reaction enthalpies moved by a mean of 0.1 kJ/mol (0.04%). That leaves out 1 whose repeat hadn't ended.", "products_less_reactants": {"enthalpy_at_298_K_kJ_per_mol": {"ωB97M-V": 453.9, "PBE0-D3(BJ)": 426.3, "r²SCAN-D4": 432.9, "ωB97M(2)": 438.7, "CCSD(T)": 453.1}, "agreement": "The 5 values agree on its sign. They span 28 kJ/mol, or 6% of ωB97M-V's.", "its_parts_kJ_per_mol": {"ωB97M-V electronic energy": 461.3, "spin–orbit shift": -0.8, "PBE0-D3(BJ) zero-point energy": -9.1, "heating to 298 K": 2.5}, "PBE0-D3(BJ)_entropy_at_298_K_J_per_mol_K": 130, "ωB97M-V_Gibbs_energy_at_1_bar_kJ_per_mol": {"298 K": 415, "500 K": 388, "700 K": 362}, "D3(BJ)_dispersion's_part_of_PBE0's_value_kJ_per_mol": 1.1}, "the_broken_bond_in_PBE0-D3(BJ)": {"ligand": "OH", "distances_Å": {"Mg–O": 1.761}, "bond_order": 0.32, "relaxed_force_constant_N_per_m": 173, "ligand's_intrinsic_charge_e": -0.88, "ligand's_Bader_charge_e": -0.88, "electronic_energy_to_part_the_unrelaxed_fragments_kJ_per_mol": 434, "their_relaxation_afterwards_kJ_per_mol": {"the rest": -1, "the ligand": -1}}, "ceilings_on_the_rate": {"method": "A rough ceiling, as no path was searched: the equilibrium constant, times the rate at which the two products would rejoin if every collision of hard spheres 5 Å across did so, and at most kT/h. A barrier to rejoining, a change of spin or the need to line up makes the real rate lower, perhaps by powers of ten. It's the forward rate alone, in the high-pressure limit, so a small molecule at a reactor's pressure can be far slower, and a surface far faster. The rates aren't checked against measurements, and an error of 10 kJ/mol changes one 8-fold at 300 °C. The methods share their entropies, whose error can be tenfold too, and isn't in the spread.", "200 °C": {"log10_of_the_rate_per_s": {"ωB97M-V": -33.2, "PBE0-D3(BJ)": -30.2, "r²SCAN-D4": -30.9, "ωB97M(2)": -31.6, "CCSD(T)": -33.1}, "spread_across_methods_in_powers_of_ten": 3.0, "in_ωB97M-V": {"set_by": "the products' parting", "ΔH_kJ_per_mol": 453, "log10_of_the_prefactor_of_exp(−ΔH/RT)_per_s": 16.8}}, "300 °C": {"log10_of_the_rate_per_s": {"ωB97M-V": -24.5, "PBE0-D3(BJ)": -22.0, "r²SCAN-D4": -22.6, "ωB97M(2)": -23.1, "CCSD(T)": -24.5}, "spread_across_methods_in_powers_of_ten": 2.5, "in_ωB97M-V": {"set_by": "the products' parting", "ΔH_kJ_per_mol": 453, "log10_of_the_prefactor_of_exp(−ΔH/RT)_per_s": 16.7}}, "400 °C": {"log10_of_the_rate_per_s": {"ωB97M-V": -18.4, "PBE0-D3(BJ)": -16.3, "r²SCAN-D4": -16.8, "ωB97M(2)": -17.2, "CCSD(T)": -18.3}, "spread_across_methods_in_powers_of_ten": 2.1, "in_ωB97M-V": {"set_by": "the products' parting", "ΔH_kJ_per_mol": 452, "log10_of_the_prefactor_of_exp(−ΔH/RT)_per_s": 16.7}}}, "species": [{"species": "MgCl(OH)", "name": "chloro(hydroxo)magnesium", "formula": "HClMgO", "spin": "singlet", "starts_relaxed": {"by the learned potential": 24, "by DFT, until clearly higher": 3}, "in_PBE0-D3(BJ)": {"bonds_to_the_centre": [{"ligand": "Cl", "count": 1, "distances_Å": {"Mg–Cl": 2.176}, "bond_order": 0.39, "relaxed_force_constant_N_per_m": 205, "ligand's_intrinsic_charge_e": -0.81}, {"ligand": "OH", "count": 1, "distances_Å": {"Mg–O": 1.761}, "bond_order": 0.32, "relaxed_force_constant_N_per_m": 173, "ligand's_intrinsic_charge_e": -0.88}], "angles_degrees": {"Cl–Mg–O": [177]}, "centre's_charge_e": {"intrinsic": 1.68, "Bader": 1.73}, "dipole_moment_D": 1.93, "highest_filled_level_eV": -8.35, "orbital_gap_eV": 6.86, "zero_point_energy_kJ_per_mol": 34.3, "entropy_at_298_K_J_per_mol_K": 287, "strongest_harmonic_infrared_bands_[cm⁻¹,km/mol]": [[136, 91], [148, 108], [408, 17], [832, 166], [4079, 96]], "atoms_Å": "Mg 0.000 0.000 0.000; Cl -0.722 -0.633 -1.953; O 0.653 0.464 1.569; H 0.644 0.934 2.391"}}, {"species": "MgCl", "name": "magnesium monochloride", "formula": "ClMg", "spin": "doublet", "⟨S²⟩_in_ωB97M-V": 0.751, "starts_relaxed": {"by the learned potential": 8, "by DFT, until clearly higher": 1}, "in_PBE0-D3(BJ)": {"bonds_to_the_centre": [{"ligand": "Cl", "count": 1, "distances_Å": {"Mg–Cl": 2.211}, "bond_order": 0.33, "relaxed_force_constant_N_per_m": 173, "ligand's_intrinsic_charge_e": -0.87}], "centre's_charge_e": {"intrinsic": 0.87, "Bader": 0.87}, "centre's_intrinsic_spin_population": 0.88, "dipole_moment_D": 3.41, "highest_filled_level_eV": -5.79, "orbital_gap_eV": 2.95, "zero_point_energy_kJ_per_mol": 2.7, "entropy_at_298_K_J_per_mol_K": 234, "strongest_harmonic_infrared_bands_[cm⁻¹,km/mol]": [[452, 73]], "atoms_Å": "Mg 0.000 0.000 0.000; Cl 0.024 0.766 2.074"}}, {"species": "OH", "name": "hydroxyl radical", "formula": "HO", "smiles": "[OH]", "spin": "doublet", "⟨S²⟩_in_ωB97M-V": 0.753}], "run_times": ["search over shapes, conformers and spins, with the learned potential OrbMol-v2, 3 runs (2 to 4 atoms): 14 to 18 s each on 4 vCPUs (AMD EPYC, Intel Xeon).", "PBE0-D3(BJ) relaxations and vibrations, in the DFT code, 3 runs (2 to 4 atoms): 5 to 47 s each on 4 vCPUs (AMD EPYC, Intel Xeon).", "single points in four functionals, with PBE0's charges and bond orders, in the DFT code, 3 runs (2 to 4 atoms): 8 to 30 s each on 4 vCPUs (AMD EPYC).", "CCSD(T) in a triple-zeta basis, and MP2 in a quadruple-zeta one, in the DFT code, 3 runs (2 to 4 atoms): 3 to 10 s each on 4 vCPUs (AMD EPYC).", "PBE0-D3(BJ) single points of the two unrelaxed fragments, in the DFT code (2 atoms): 6 s on 4 vCPUs (AMD EPYC)."]}